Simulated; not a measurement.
{"formula": "NiIr2Te4", "space_group": "Fd-3m", "property": "electric field gradients and quadrupole couplings", "method": {"name": "r²SCAN", "program": "dft", "known_error": "These runs use's own PAW data, which differ from the ground state's."}, "notes": ["The gradients are for atoms at rest. Vzz is the tensor's principal value of largest size. A coupling is the size of eQVzz/h, for the isotope's tabulated quadrupole moment Q (Stone, IAEA, INDC(NDS)-0833, 2021).", "Spin–orbit coupling is left out, which can move the gradients at and beside Ir and Te. In our tests it moved some heavy elements' by next to nothing, and Bi's in Bi₂Se₃ by over half."], "caution": "Some of these results are doubtful; see the notes after them.", "structure": {"origin_choice": 2, "cell": {"a": 10.88}, "sites": [["Ir", "16c", 0, 0, 0], ["Ni", "8b", 0.375, 0.375, 0.375], ["Te", "32e", 0.2441, 0.2441, 0.2441]], "relaxed_in": "r²SCAN", "starting_structure": "a guess, made by putting other elements into a known structure and scaling its cell"}, "values": {"sites": {"Ir": {"Vzz_1e21_V_per_m2": -4.55, "asymmetry": 0.0, "Vzz_axis": "along ⟨111⟩", "isotope": "191Ir", "quadrupole_coupling_size_MHz": 89.8, "highest_NQR_line_MHz": 44.9}, "Ni": {"Vzz_1e21_V_per_m2": 0.0}, "Te": {"Vzz_1e21_V_per_m2": -11.6, "asymmetry": 0.0}}}, "ground_state": {"method": "r²SCAN", "program": "dft", "energy_above_hull_meV_per_atom": 2, "magnetic_order": "none"}, "notes_on_the_results": {"notes": ["Among the atoms of Ir, Vzz lies along 4 different directions.", "By Löwdin's projections in the DFT code, Ir's d orbitals hold 8.15 electrons, and dxy + dx²−y² − (dxz + dyz)/2 − dz² is −0.15, with z along the axis of Vzz. These counts move charge from anions to cations, so they compare only between sites with like neighbours, and to about 0.03 electron. A positive imbalance makes Vzz more positive, but uneven p orbitals, which aren't counted, often outweigh it.", "The gradient at Ir is less sure than the known error says.", "At Te, a coarser mesh of k-points may change the gradient by up to a quarter, or by 0.04 × 10²¹ V/m² where it is small."]}, "run_times": {"this_property": ["r²SCAN single point with electric field gradients (14 atoms, 9×9×9 k-mesh): 30 s on 4 vCPUs (Intel Xeon).", "r²SCAN single point with electric field gradients on a coarser k-mesh as a check (14 atoms, 7×7×7 k-mesh): 20 s on 4 vCPUs (Intel Xeon).", "r²SCAN single point (14 atoms, 7×7×7 k-mesh): 44 s on 4 vCPUs (Intel Xeon).", "Together these used 6.3 vCPU-minutes."]}}